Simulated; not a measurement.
{"formula": "Sr2HfCl8", "space_group": "C2/m", "property": "orbital make-up of the electronic states", "method": {"name": "r²SCAN+rVV10, with Löwdin's projections of the states", "program": "our DFT code", "known_error": "In our tests on 61 crystals, our DFT code and VASP agreed within 0.05 eV on a centre and 1 point on a share nine times in ten, but another choice of orbitals often changes a share by 10 to 60% of itself, and typically moves a centre by 0.1 eV, or by 0.3 for an early metal's d and 0.7 for a metal's p."}, "notes": ["Our DFT code projects the states on free atoms' orbitals, made orthogonal by Löwdin's method, and our own script averages over energy, so counts and shares are approximate.", "A shell's centre is the mean energy of the middle 80% of its filled states, over all its element's atoms, and its marks are the means around their 10% and 90% points. Its count includes its share of the bonds, so a formally empty shell has one too.", "Energies are from the valence-band top, and states are counted down to −17 eV. A shell may have gaps between its marks, so its centre is a mean and needn't be a level. Weight in a distant band can pull a mark far out, and the centre too.", "The shares of the highest filled and the lowest empty state are means over any states that are degenerate with them. Those within 0.3 eV can differ, since a flatter band nearby can outweigh that state.", "The rest of the states lies in shells that aren't named, such as most elements' outer s, or in no orbital, as between the atoms. Most metals' empty p shells aren't projected on, so their neighbours' counts and shares take in part of that weight.", "The empty d shell of Sr is projected on for the shares, and not for the counts.", "The d shell of Sr is wide enough to take in part of the neighbours' states, so its weight in the filled states can be too high.", "These states are calculated without spin–orbit coupling, which would split Hf 5d.", "The remaining notes are on the crystal's structure and ground state.", "The gap of a halide in r²SCAN+rVV10 is typically 25 to 35% too narrow, by our tests."], "structure": {"cell": {"a": 11.873, "b": 9.244, "c": 5.817, "beta": 101.15}, "sites": [["Sr", "4i", 0.3477, 0, 0.1678], ["Hf", "2a", 0, 0, 0], ["Cl", "4i", 0.1369, 0, 0.3648], ["Cl", "4i", 0.4059, 0, 0.7025], ["Cl", "8j", 0.1206, 0.1824, 0.8564]], "relaxed_in": "r²SCAN+rVV10", "starting_structure": "a calculated one from the Alexandria database"}, "values": {"filled_shells": {"Hf 5d": {"electrons_per_atom": 2.4, "centre_eV": null, "lower_mark_eV": null, "upper_mark_eV": -1.8}, "Cl 3p": {"electrons_per_atom": 5.6, "centre_eV": -1.42, "lower_mark_eV": -3.0, "upper_mark_eV": -0.3}}, "shares_within_0.3_eV_of_the_valence_band_top_percent": {"Cl 3p": 98, "Sr 4d": 1, "the rest": 1}, "shares_within_0.3_eV_of_the_conduction_band_bottom_percent": {"Hf 5d": 75, "Cl 3p": 15, "Sr 4d": 4, "the rest": 6}, "shares_of_the_highest_filled_state_percent": {"Cl 3p": 100}, "shares_of_the_lowest_empty_state_percent": {"Hf 5d": 75, "Cl 3p": 12, "Sr 4d": 2, "the rest": 11}}, "ground_state": {"method": "r²SCAN+rVV10", "program": "our DFT code", "energy_above_hull_meV_per_atom": 41, "magnetic_order": "none"}, "notes_on_the_results": {"notes": ["Part of Hf 5d lies far down, among the s bands, which pull its lower mark down to −13.8 eV, and can pull its centre too, which comes out at −3.92 eV, so neither is given as a value."]}, "run_times": {"this_property": ["Our DFT code, r²SCAN+rVV10 single point with density of states, 2 runs (11 atoms, 80 k-points, 640-point k-mesh for the density of states): 36 to 47 s each on 16 vCPUs (Intel Xeon).", "Of these, the runs added for the analysis of the shells (methods run: r²SCAN+rVV10) used 9.6 vCPU-minutes.", "Of these, the runs added for the analysis of the band edges (methods run: r²SCAN+rVV10) used 13 vCPU-minutes.", "A calculation may also rest on runs that weren't added for it."]}}